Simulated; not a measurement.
{"formula": "NaBF4", "space_group": "Cmcm", "property": "electronic permittivity and Born charges", "method": {"name": "HSE06 perturbation theory, with the ions held, on the structure from r²SCAN", "program": "dft", "known_error": "In our tests of HSE06 on 19 crystals without moments, the electronic permittivity was typically 2% from the measured one, and at worst 35% too low."}, "notes": ["The indices and the reflectance, at normal incidence, hold well below the gap and above the vibrations, and the polarisability is by Clausius and Mossotti's relation. A single permittivity is a mean over directions, and the single index and the reflectance follow from the mean electronic permittivity. The principal indices are listed lowest first, and the birefringence is their spread.", "Tensors have x along a and y in the plane of a and b, and a Born tensor is that of the atom at its site's listed position, with a row for each direction of the field. An element's sites are numbered in the structure's order.", "The structure's stability wasn't tested in HSE06.", "The remaining notes are on the crystal's structure and ground state.", "The gap of a halide in r²SCAN is typically 25 to 35% too narrow, by our tests."], "structure": {"cell": {"a": 6.772, "b": 6.082, "c": 6.77}, "sites": [["Na", "4c", 0, 0.1481, 0.25], ["B", "4c", 0, 0.6515, 0.25], ["F", "8f", 0, 0.213, 0.5824], ["F", "8g", 0.1679, 0.5174, 0.25]], "relaxed_in": "r²SCAN", "starting_structure": "a measured one from the Crystallography Open Database"}, "values": {"electronic_permittivity": 1.73, "refractive_index": 1.31, "principal_refractive_indices": [1.312, 1.313, 1.32], "birefringence": 0.007, "reflectance_below_the_gap": 0.018, "electronic_polarisability_Å3_per_formula_unit": 3.25, "electronic_permittivity_tensor": [[1.72, 0, 0], [0, 1.74, 0], [0, 0, 1.72]], "born_charges_e": [{"site": "Na", "mean": 1.11, "tensor": [[1.08, 0, 0], [0, 1.15, 0], [0, 0, 1.09]]}, {"site": "B", "mean": 2.25, "tensor": [[2.22, 0, 0], [0, 2.29, 0], [0, 0, 2.25]]}, {"site": "F1", "mean": -0.85, "tensor": [[-0.57, 0, 0], [0, -0.87, -0.31], [0, -0.32, -1.11]]}, {"site": "F2", "mean": -0.83, "tensor": [[-1.09, 0.28, 0], [0.3, -0.85, 0], [0, 0, -0.56]]}]}, "measured": ["Measured: refractive index 1.3068 (at 589 nm, greatest principal value, optical mineralogy).", "Measured: refractive index 1.301 (at 589 nm, least principal value, optical mineralogy).", "Measured: refractive index 1.3012 (orthorhombic, at 589 nm, middle principal value)."], "ground_state": {"method": "r²SCAN", "program": "dft", "energy_above_hull_meV_per_atom": 0, "magnetic_order": "none"}, "run_times": {"this_property": ["HSE06 single point (12 atoms, 32 k-points): 9 s on 16 vCPUs (AMD EPYC).", "HSE06 DFPT permittivity and Born charges with their ground state (12 atoms, 32 k-points, further k-points of its own for the field's response): 28 s on 16 vCPUs (AMD EPYC).", "Together these used 9.9 vCPU-minutes."]}}